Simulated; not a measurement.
{"formula": "RbBr6Cl", "space_group": "P1", "property": "spin–orbit splittings at the band edges", "method": {"name": "r²SCAN with spin–orbit coupling", "program": "dft", "known_error": "In our tests on 11 semiconductors with no atom heavier than tellurium, r²SCAN's split-off energies were typically 5% under the measured ones (in Carrier and Wei, arXiv:cond-mat/0403409), while its gaps are usually too narrow, and its spin splittings have had only one test against measurement (Sakano et al., arXiv:1205.3005)."}, "notes": ["The bands, and so the gap, were made self-consistent with spin–orbit coupling, with no atom moved.", "Coordinates of k are in the reciprocal axes of the conventional cell.", "The remaining notes are on the crystal's structure and ground state.", "The gap of a halide in r²SCAN+rVV10 is typically 25 to 35% too narrow, by our tests."], "caution": "The crystal's structure or ground state is in some doubt; see the notes after the results.", "structure": {"cell": {"a": 5.759, "b": 7.668, "c": 7.479, "alpha": 113.29, "beta": 90.96, "gamma": 106.7}, "sites": [["Rb", "1a", 0, 0, 0], ["Br", "1a", 0.2835, 0.742, 0.1617], ["Br", "1a", 0.8702, 0.5266, 1.0246], ["Br", "1a", 0.4868, -0.0316, 0.7226], ["Br", "1a", 0.5722, 0.642, 0.5781], ["Br", "1a", 0.6679, 1.1828, 0.3574], ["Br", "1a", 1.0907, 0.3982, 0.4654], ["Cl", "1a", 0.4091, 0.2932, 0.8657]], "relaxed_in": "r²SCAN+rVV10", "starting_structure": "a calculated one from the Open Quantum Materials Database"}, "values": {"r²SCAN_gap_without_the_coupling_eV": 2.14, "r²SCAN_gap_with_the_coupling_eV": 2.06, "valence_top_at": "near k = (0.27, 0.35, −0.04)", "conduction_bottom_at": "near k = (0.25, 0.29, 0)", "valence_spin_splitting_meV": 71, "conduction_spin_splitting_meV": 16}, "ground_state": {"method": "r²SCAN+rVV10", "program": "dft", "energy_above_hull_meV_per_atom": 59, "magnetic_order": "none"}, "notes_on_the_results": {"notes": ["Without the coupling, neither edge is a threefold level that lies clear of the other bands, so no split-off energy is given.", "Spins at the valence edge: the band's two branches lie 71 meV apart, with their spins roughly along [3 2 1]. The edge is a valley away from the k-points at which time reversal makes them meet, so it has no linear coefficient. Of such points the band comes nearest to the edge at the zone-boundary point k = (0.5, 0, 0), 71 meV lower, near which its branches part by 2αk, with α of 0.23 eV Å roughly along [2 −2 1], 0.11 roughly along [3 2 1], and 0.05 at right angles to both.", "Spins at the conduction edge: the band's two branches lie 16 meV apart, with their spins roughly along [0 2 −3]. The edge is a valley away from the k-points at which time reversal makes them meet, so it has no linear coefficient.", "The remaining notes are on the crystal's structure and ground state.", "The crystal's relaxation moved far from the starting structure."]}, "run_times": {"this_property": ["r²SCAN single point (8 atoms, 36 k-points): 11 s on 4 vCPUs (Intel Xeon).", "r²SCAN single point (8 atoms, 150 k-points): 10 s on 16 vCPUs (Intel Xeon).", "r²SCAN single point with band energies (8 atoms, 36 k-points, bands at 141 k-points): 10 s on 16 vCPUs (Intel Xeon).", "r²SCAN single point with band energies, 2 runs (8 atoms, 36 k-points): 19 s (bands at 30 k-points) and 21 s (bands at 46 k-points) on 4 vCPUs (Intel Xeon).", "r²SCAN+SOC single point with band energies (8 atoms, 36 k-points, with a search for the band edges over many further k-points): 38 s on 16 vCPUs (Intel Xeon).", "Together these used 19 vCPU-minutes."]}}